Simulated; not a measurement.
{"formula": "Sr4GaAl3", "space_group": "Pmm2", "property": "Bader charges", "method": {"name": "r²SCAN, with Bader's analysis of the density", "program": "our DFT code", "known_error": "In our tests on over 100 crystals, our DFT code's and VASP's mean charges of an element differed by 0.01 e in the median, and by about 0.3 e at most, in perchlorates, where our DFT code's match a calculation with all the electrons."}, "notes": ["Sites are numbered by element in the order of the structure's list, and are given only where an element's atoms differ by 0.05 e or more.", "A Bader charge is not an oxidation state: in a salt it's usually smaller, and in an alloy it also counts how the atoms share the space.", "Our own script averages the atoms' charges, and gives any maximum of the density on a bond between two like atoms of a non-metal or metalloid to those atoms.", "Electrons between the atoms, as in an electride, count as an atom's unless the density has a maximum there."], "values": {"mean_charges_e": {"Sr": 1.29, "Ga": -1.92, "Al": -1.08}, "charges_of_unlike_sites_e": {"Al1": -1.3, "Al2": -0.63, "Al3": -1.3}, "mean_basin_volumes_Å3": {"Sr": 24.2, "Ga": 44.7, "Al": 41.2}}, "structure": {"cell": {"a": 4.518, "b": 4.916, "c": 11.941}, "sites": [["Sr", "1a", 0, 0, 0], ["Sr", "1b", 0, 0.5, 0.4924], ["Sr", "1c", 0.5, 0, 0.7115], ["Sr", "1d", 0.5, 0.5, 0.2127], ["Ga", "1a", 0, 0, 0.2962], ["Al", "1b", 0, 0.5, 0.7973], ["Al", "1c", 0.5, 0, 0.4059], ["Al", "1d", 0.5, 0.5, 0.9129]], "relaxed_in": "r²SCAN", "starting_structure": "a calculated one from the Alexandria database"}, "ground_state": {"method": "r²SCAN", "program": "our DFT code", "energy_above_hull_meV_per_atom": 40, "magnetic_order": "none"}, "run_times": {"this_property": ["Our DFT code, r²SCAN single point with Bader charges (8 atoms, 336 k-points): 31 s on 4 vCPUs (AMD EPYC)."]}}